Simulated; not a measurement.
{"formula": "ZrO2", "space_group": "P2_1/c", "property": "the elastic constants, and the bulk, shear and Young's moduli", "method": {"name": "small strains, starting from the crystal as relaxed in LDA", "program": "our DFT code", "run_in": "LDA", "as_run": ["Our DFT code strained the relaxed crystal, in LDA."], "by_quantity": ["bulk modulus: LDA, Hill's mean"], "in_general": "The cell is strained slightly along each independent direction, its atoms are relaxed, and the elastic constants are read from the stresses, in the ground state's own method and magnetic order. The moduli are Hill's means for a dense polycrystal at 0 K. They say how a perfect crystal gives at first, and nothing of when it yields or breaks. Our DFT code, VASP or ABINIT gives the forces and stresses, and our own scripts fit the constants to them. Outside our DFT code they also relax the atoms, and they correct VASP's stress for its cutoff."}, "notes": ["Our DFT code strained the relaxed crystal, in LDA."], "structure": {"cell": {"a": 5.085, "b": 5.181, "c": 5.24, "beta": 99.51}, "sites": [["Zr", "4e", 0.2223, 0.0425, 0.2907], ["O", "4e", 0.0523, 0.7419, 0.5185], ["O", "4e", 0.4273, 0.1584, 0.663]], "relaxed_in": "LDA", "starting_structure": "a measured one from the Crystallography Open Database"}, "values": {"bulk_modulus_in_GPa": 184, "shear_modulus_in_GPa": 96, "Young's_modulus_in_GPa": 245}, "notes_on_the_results": {"notes": ["Elastic constants in GPa (atoms relaxed under strains of about 1%, x along a and y in the plane of a and b): C₁₁ = 311, C₁₂ = 179, C₁₃ = 88.7, C₂₂ = 427, C₂₃ = 154, C₃₃ = 244, C₄₄ = 95.6, C₅₅ = 89.7, C₆₆ = 141, C₁₅ = 54.2, C₂₅ = −4.2, C₃₅ = 25.7, C₄₆ = −9.9.", "A polycrystal, by Hill's mean: bulk modulus 184 GPa, shear modulus 95.8 GPa, Young's modulus 245 GPa, Poisson's ratio 0.28."]}, "run_times": {"this_calculation": ["Our DFT code, LDA relaxation in a fixed cell for the elastic constants, 5 runs (12 atoms, 126 k-points): from 7 s (1 step) to 54 s (6 steps) on 4 vCPUs (Intel Xeon), summing to 3.5 min.", "Our DFT code, LDA relaxation in a fixed cell for the elastic constants, 4 runs (12 atoms, 126 k-points): from 6 s (5 steps) to 13 s (6 steps) on 16 vCPUs, summing to 39 s.", "Together these used 25 vCPU-minutes."]}}